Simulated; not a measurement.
{"formula": "Co3Al4", "space_group": "R-3m", "property": "magnetocrystalline anisotropy and orbital moments", "method": {"name": "r²SCAN with spin–orbit coupling, in the projected form, by second variation, summed by tetrahedra", "program": "dft", "known_error": "On 20 ferromagnetic metals in our tests, given their measured structures and orders, it had the measured easy direction for 16 and the anisotropy constant within a factor of two for 10, but another order can reverse its sign. r²SCAN has no unique form for spins that can tilt. On 60 random magnets with small cells, in the DFT code but with smearing, older PAW data and coarser k-meshes, the spin–orbit part in its multicollinear form, which we trust less, differed from the projected form's by a median of 21%, and had the other sign for 6. In the projected form, second variation came within 10% of self-consistent runs for 56 of the 58 of those that had both."}, "notes": ["The anisotropy is for 0 K, and includes the dipolar energy. We haven't tested the orbital moments against measurements.", "An element's sites are numbered as they come in the structure.", "The remaining notes are on the crystal's structure and ground state.", "r²SCAN puts the magnetic metals Cr, Fe and Co too low in energy beside many of their compounds, so one that has been made can seem unstable, most of all where that element is among its competing phases.", "r²SCAN can give a metal moments that are too large, or that the real one lacks, and can choose the wrong order."], "values": {"anisotropy_constant_MJ_per_m3": -0.98, "anisotropy_energy_meV_per_magnetic_atom": -0.18, "easy_plane_at_right_angles_to": "c", "direction_is_clear_of_the_k_point_error": true, "field_that_turns_it_out_of_the_plane_T": 6.0, "spin_magnetisation_T": 0.41, "orbital_moments_μB": {"spins along c": {"Co1": 0.023, "Co2": 0.028, "Al1": -0.001, "Al2": -0.002}, "spins along a": {"Co1": 0.026, "Co2": 0.048, "Al1": -0.002, "Al2": -0.002}}}, "structure": {"cell": {"a": 4.083, "c": 17.849}, "sites": [["Co", "3a", 0, 0, 0], ["Co", "6c", 0, 0, 0.4335], ["Al", "6c", 0, 0, 0.1333], ["Al", "6c", 0, 0, 0.2923]], "relaxed_in": "r²SCAN", "starting_structure": "a calculated one from the Open Quantum Materials Database"}, "ground_state": {"method": "r²SCAN", "program": "dft", "energy_above_hull_meV_per_atom": 69, "magnetic_order": "ferromagnetic"}, "notes_on_the_results": {"notes": ["Spin–orbit coupling is added to the collinear state by second variation. In r²SCAN the spin moments within atomic spheres are Co1 0.96, Co2 1.24 μB.", "The spins lie in the plane at right angles to c. Along c they cost 0.175 meV per magnetic atom more, so K = −0.98 MJ/m³, to within about 0.02 from the k-points and how they are summed.", "In meV per magnetic atom, the energy along a less that along c is made of −0.174 from spin–orbit coupling in second variation with smearing, −0.005 from removing the smearing and +0.005 from the dipolar fields between the atoms (without a sample's shape). Half the change in each element's spin–orbit energy is Co −0.172, Al +0.000. That splits what two elements cause together equally between them, and would add up to the first part if second order were exact.", "Orbital moments are means over a site's atoms, projected on orthogonalised (Löwdin) atomic orbitals, in second variation, and positive where parallel to the atom's spin.", "As a magnet it has no easy axis, and so no magnetic hardness.", "The dipolar part is summed over the spin density of the run without spin–orbit coupling. It leaves out each atom's field on itself, taking an atom to be all the points that lie nearest to it. With touching spheres as the atoms, it would be +0.004 meV per magnetic atom, in place of +0.005.", "In its projected form, r²SCAN sees the spin density only along the direction that is being tested, so a tilt of the spins away from that direction has no exchange field.", "The finest k-mesh has 4,000 points. The directions' energies are summed on it by tetrahedra, which have no smearing but converge more slowly with the k-mesh. The density, the spin and orbital moments and the elements' shares have a Gaussian smearing of 0.1 eV. The PAW data and the cutoff, of 561 eV, are the defaults of the DFT code."]}, "run_times": {"this_property": ["r²SCAN single point (7 atoms, 500 k-points, spin-polarised): 10 s on 4 vCPUs (Intel Xeon).", "NumPy and SciPy, dipolar sum over the spin density: 2 s on 4 vCPUs (Intel Xeon).", "r²SCAN single point with force-theorem magnetic anisotropy, continued from the converged state (7 atoms, 500 k-points, 4,000-point k-mesh for the non-self-consistent bands, spin-polarised): 72 s on 4 vCPUs (Intel Xeon).", "Together these used 5.6 vCPU-minutes."]}}